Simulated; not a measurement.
{"formula": "LiPrO2", "space_group": "P2_1/c", "property": "point defect", "of": {"defect": "Li on Pr's site"}, "method": {"name": "r²SCAN supercell at one k-point, searched from several starting structures in PBEsol, corrected for its size, and set against HSE06's band edges", "program": "VASP 6.6.1, with our DFT code for the band edges and the permittivity, and pydefect 0.10.1 for the correction", "known_error": "This sort of defect wasn't checked systematically, but donors' levels deeper than 0.1 eV were 0.4 eV from measured ones on average, and anion vacancies' 0.6 eV, and localised holes were up to 0.8 eV too deep; formation energies were 0.5 eV off for Schottky and Frenkel pairs, nearly all in halides, and a like calculation of neutral oxygen vacancies was 0.8 eV off."}, "notes": ["Charges from 0 to −2 were calculated, in a supercell of 64 atoms whose images lie 9.5 Å apart. There, at one mean-value k-point, away from Γ, VASP relaxed eleven defect structures with PBEsol, and then, with r²SCAN, the best at each charge that the defect held. A relaxation stops, often at its first step in the second functional, once it is predicted to gain under 4 meV more in the first or 8 meV in the second, and that gain is counted. One that runs out of steps may have up to 50 meV left. The size correction (after Kumagai and Oba) uses a static permittivity of 15.1 to 19.5 by axis.", "Aligned by the mean electrostatic potential, HSE06's valence-band top lies 0.74 eV below r²SCAN's, and its conduction-band bottom 0.22 eV above r²SCAN's, whose gap is 3.99 eV with the supercell's settings. The 4f electrons of Pr are held in the core, so any band edge, level or trapping that they would bring is left out. Unless it is said below, a deep level stays put while those edges move, so its depth changes by that edge's shift.", "The competing phases have Pr only as trivalent, so a real phase with another valence could raise the defect's least cost.", "The remaining notes are on the crystal's structure and ground state.", "Pr is calculated as trivalent, with its 4f electrons held in the core, so their moment and levels are left out. Its PAW file is pslibrary's, regenerated with an added f projector that was set by agreement with VASP.", "Pr's filled 4f level can really lie above the anions' bands, and narrow the gap greatly.", "The gap in r²SCAN is usually too narrow, unless a real 4f level lies inside it."], "caution": "Some of these results are doubtful; see the notes after them.", "structure": {"cell": {"a": 5.813, "b": 6.146, "c": 5.827, "beta": 102.26}, "sites": [["Li", "4e", 0.1638, 0.1418, 0.1888], ["Pr", "4e", 0.2989, 0.57, 0.1984], ["O", "4e", 0.0733, 0.6305, 0.7961], ["O", "4e", 0.4084, 0.2386, 0.9838]], "relaxed_in": "r²SCAN", "starting_structure": "a calculated one from the Materials Project"}, "values": {"host_band_gap_eV": 4.96, "stable_charges": [0, -1, -2], "further_charges_may_be_stable": true, "transition_levels": [{"charges": "0/-1", "above_valence_band_eV": null, "below_conduction_band_eV": null}, {"charges": "-1/-2", "above_valence_band_eV": 1.18, "below_conduction_band_eV": 3.78, "kind": "hole localised at the defect"}], "formation_energy_with_fermi_level_at_valence_band_top_eV": {"0": 3.16, "-1": 3.82, "-2": 5.0}, "formation_energy_with_fermi_level_in_mid_gap_eV": 0.04, "growth_for_these_energies": {"favours_the_defect": "most", "chemical_potentials_from_elements_at_0_K_eV": {"Li": -2.42, "Pr": -7.25}, "in_equilibrium_with": ["O₂ gas at 1000 K and 1 bar", "solid Li₂O from the Materials Project"]}, "opposite_growth": {"chemical_potentials_from_elements_at_0_K_eV": {"Li": -0.02, "Pr": -0.05}, "in_equilibrium_with": ["solid LiPr₂O₃ from Alexandria"], "adds_to_formation_energy_eV": 4.8}, "unpaired_electrons_outside_4f_shells": {"0": 0, "-1": 1, "-2": 0}, "capture_of_a_carrier": {"charge_before": -1, "captures": "electron", "zero_phonon_line_eV": 3.78, "relaxation_energy_eV": 1.18, "mean_phonon_energy_meV": 46, "huang_rhys_factor": 25.4, "classical_barrier_to_nonradiative_capture_eV": 1.44, "emission_peak_if_radiative_eV": 2.6, "emission_width_at_300_K_eV": 0.65}}, "ground_state": {"method": "r²SCAN", "program": "our DFT code", "energy_above_hull_meV_per_atom": 0, "magnetic_order_without_4f_moments": "none"}, "notes_on_the_results": {"notes": ["The level (0/−1) isn't settled, since if the localised hole comes out too deep, it comes out too near the valence band. The crossing (0/−2) doesn't depend on that, and lies 0.92 eV above the valence-band top. At the level (−1/−2) the hole is localised on a single O (one with 3 Li and 3 Pr neighbours). Its energy is taken from the orbital that it empties, in the distorted cell with that orbital filled, since r²SCAN would spread it out, and moves with the valence-band top from r²SCAN to HSE06.", "At a charge of −2, it has 3 O at 2.01 to 2.08 Å, where Pr had 7 O at 2.40 to 2.54 Å and 1 Li at 2.74 Å (of which 1 Li is now 3.07 Å away and 4 O are now 3.02 to 3.25 Å away), and lies 0.8 Å off the site. At a charge of 0, it has 4 O at 1.94 to 2.50 Å and 1 Li at 2.94 Å, where Pr had 7 O at 2.40 to 2.54 Å and 1 Li at 2.74 Å (of which 3 O are now 2.82 to 3.37 Å away), and lies 0.7 Å off the site, and one O atom has moved 1.4 Å off its site, and two O have formed a bond of 1.53 Å. At a charge of −1 the defect has the localised hole. 74% of its orbital is on one O. The O's 3 bonds to Li, of 2.01 to 2.08 Å, change by between −0.08 and +0.79 Å, and its 3 bonds to Pr, of 2.43 to 2.52 Å, lengthen by between 0.03 and 0.13 Å.", "At a charge of −1 the defect can capture an electron from the conduction-band bottom, which frees 3.78 eV. The atoms then move, by 3.9 amu^½ Å in mass-weighted distance, and give 1.18 eV to phonons, so the emission peaks at 2.60 eV. Of that relaxation, 0.45 eV is the correction for the cell's size, mostly for the ions' polarisation beyond it. The motion and its forces are only those within the cell. By the forces that set off that motion, the phonons' mean energy is 46 meV, and so the Huang–Rhys factor is 25. That makes the band 0.55 eV wide at half its height in the cold, and 0.65 eV at 300 K. The two states' parabolas cross 1.4 eV up, which is the classical barrier to capture without light. Any error in HSE06's gap passes into these energies. Stiff modes rule the phonons' mean energy, so the Huang–Rhys factor is a lower bound. The electron is taken from its band's edge, though by this method it first traps itself in this crystal, by perhaps 0.24 eV, which would lower the zero-phonon line by as much. In our tests in GaN, this method's emission peaks were 0.15 to 0.9 eV too low.", "A real Pr ion may take a hole itself, and turn tetravalent, so a state or level that has holes on other atoms may not be real. No run was made at a positive charge, since the search stops where PBEsol shows no level of the defect's own for more holes, so such a state isn't ruled out.", "By this method a hole also traps itself in the perfect crystal, by 0.27 eV, so no more than the rest of its depth binds it to the defect.", "These numbers aren't settled, and are only for information. Counted from the valence-band top, the runs put the level (0/−1) at 0.66 eV.", "O₂ is taken as no richer than at 1000 K and 1 bar, and all else is at 0 K. With the Fermi level less than 2.46 eV below the conduction-band bottom its energy is below zero, so it would form until it had pushed the Fermi level back.", "The charge −1 is stable by only 0.26 eV, which is within this method's error, so it may not be stable at all. This Li has no valence electron left to give once the defect's charge is −2, so at 0 the further holes are on the host's atoms. Only the nearest neighbours are listed, so longer bonds may be left out. HSE06 often makes so wide a gap too narrow, by a few tenths of an eV or, in the widest, by over 2 eV, so levels may lie further from one edge or both than is given, and one just inside the true gap may be missed. The edges' error also passes into the formation energies of charged states, and of those with a shallow or localised carrier.", "The remaining notes are on the crystal's structure and ground state.", "Learned potentials relaxed some other structures of this formula and put them higher, and DFT didn't calculate them, so one may still be lower."]}, "run_times": {"this_property": ["Our DFT code, r²SCAN single point (16 atoms, 48 k-points): 10 s on 4 vCPUs (AMD EPYC).", "Our DFT code, HSE06 single point with band energies (16 atoms, 30 k-points, bands at 3 k-points): 73 s on 16 vCPUs (AMD EPYC).", "Our DFT code, r²SCAN single point with band energies (16 atoms, 90 k-points, bands at 4 k-points): 12 s on 4 vCPUs (AMD EPYC).", "Our DFT code, r²SCAN DFPT Γ-point phonons, permittivity and Born charges with their ground state (16 atoms, 48 k-points, 4×4×4 k-mesh for the field's response in a reduced basis, 128-point k-mesh for the sum of the electric susceptibility): 4.5 min on 16 vCPUs (AMD EPYC).", "pydefect, finite-size charge corrections, 23 runs: 2 to 8 s each on 4 vCPUs (AMD EPYC), summing to 89 s.", "Its runs, timed or not, include those on the perfect crystal, and any on an element, but not those behind its hull of competing phases."]}}